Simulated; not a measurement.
{"formula": "Li2AgMnCl6", "space_group": "P1", "property": "Bader charges", "method": {"name": "r²SCAN+U (U = 1.7 eV on Mn), with Bader's analysis of the density", "program": "our DFT code", "known_error": "In our tests on over 100 crystals, our DFT code's and VASP's mean charges of an element differed by 0.01 e in the median, and by about 0.3 e at most, in perchlorates, where our DFT code's match a calculation with all the electrons."}, "notes": ["Sites are numbered by element in the order of the structure's list, and are given only where an element's atoms differ by 0.05 e or more.", "A Bader charge is not an oxidation state: in a salt it's usually smaller, and in an alloy it also counts how the atoms share the space.", "Our own script averages the atoms' charges, and gives any maximum of the density on a bond between two like atoms of a non-metal or metalloid to those atoms.", "Electrons between the atoms, as in an electride, count as an atom's unless the density has a maximum there.", "The remaining notes are on the crystal's structure and ground state.", "r²SCAN+U can choose the wrong magnetic order, or give one to a crystal that really has none."], "caution": "The crystal's structure or ground state is in some doubt; see the notes after the results.", "structure": {"cell": {"a": 6.356, "b": 6.502, "c": 6.849, "alpha": 64.18, "beta": 63.04, "gamma": 58.81}, "sites": [["Li", "1a", 0, 0, 0], ["Li", "1a", 0.4852, 0.4837, 0.5214], ["Ag", "1a", 0.1909, 0.1944, 0.4311], ["Mn", "1a", 0.6885, 0.6882, 0.9427], ["Cl", "1a", 0.0768, 0.7642, 0.7296], ["Cl", "1a", 0.298, 0.6197, 0.1956], ["Cl", "1a", 0.4249, 0.0804, 0.7082], ["Cl", "1a", 0.6004, 0.9194, 0.201], ["Cl", "1a", 0.7812, 0.4212, 0.713], ["Cl", "1a", 0.9076, 0.2923, 0.2087]], "relaxed_in": "r²SCAN+U (U = 1.7 eV on Mn)", "starting_structure": "a calculated one from the Alexandria database"}, "values": {"mean_charges_e": {"Li": 0.92, "Ag": 0.8, "Mn": 1.52, "Cl": -0.69}, "charges_of_unlike_sites_e": {"Cl1": -0.73, "Cl2": -0.72, "Cl3": -0.68, "Cl4": -0.66, "Cl5": -0.68, "Cl6": -0.68}, "mean_basin_volumes_Å3": {"Li": 3.8, "Ag": 17.3, "Mn": 10.6, "Cl": 28.8}}, "ground_state": {"method": "r²SCAN+U", "program": "our DFT code", "energy_above_hull_meV_per_atom": 22, "magnetic_order": "ferrimagnetic"}, "notes_on_the_results": {"notes": ["The remaining notes are on the crystal's structure and ground state.", "The crystal comes out as a metal with its U, which suits insulators: a U favours moments, and an order of charges or orbitals that would open a gap can be missed."]}, "run_times": {"this_property": ["Our DFT code, r²SCAN+U single point with Bader charges (10 atoms, 480 k-points, spin-polarised): 2.0 min on 16 vCPUs (Intel Xeon)."]}}